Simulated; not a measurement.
{"formula": "SnGe7Te8", "space_group": "R3m", "property": "Pockels effect", "method": {"name": "r²SCAN perturbation theory for χ⁽²⁾, the Raman tensors and the Born charges, and r²SCAN+rVV10 finite displacements for the vibrations at Γ, in a clamped cell at 0 K and at low optical frequency", "program": "The DFT code, with our own scripts for combining those by Veithen, Gonze and Ghosez's formula", "known_error": "The error of these figures isn't known, since our tests against measurement counted no such run."}, "notes": ["Those differ slightly, which adds to the error of any difference between the runs, and can by itself fail a check.", "Where a cation has a lone pair, as Pb, Bi and Sn can, r²SCAN can greatly overstate the polar distortion, as it did in PbTiO₃ and Sn₂P₂S₆.", "The values leave out spin–orbit coupling."], "caution": "Some of these results are doubtful; see the notes after them.", "values": {"largest_r_pm_per_V": null, "largest_n3r_pm_per_V": null, "largest_n3r_over_the_permittivity_along_the_field_pm_per_V": null}, "structure": {"cell": {"a": 8.415, "c": 21.837}, "sites": [["Sn", "3a", 0, 0, 0], ["Ge", "3a", 0, 0, 0.4979], ["Ge", "9b", 0.1672, 0.8328, 0.3267], ["Ge", "9b", 0.1662, 0.8338, 0.8279], ["Te", "3a", 0, 0, 0.2611], ["Te", "3a", 0, 0, 0.7614], ["Te", "9b", 0.1619, 0.8381, 0.5923], ["Te", "9b", 0.1685, 0.8315, 0.0964]], "relaxed_in": "r²SCAN+rVV10", "starting_structure": "an ordered model of a disordered alloy, made by putting other elements into a structure from the Materials Project or the Crystallography Open Database and relaxing it with the learned potential PET-OMat"}, "ground_state": {"method": "r²SCAN+rVV10", "program": "dft", "energy_above_hull_meV_per_atom": 30, "magnetic_order": "none"}, "notes_on_the_results": {"notes": ["This run failed a check, so its figures are only in these notes, as calculated, and aren't given as values. In r²SCAN+rVV10 the least direct gap is only 0.37 eV, under our limit of 0.7 eV, below which a response of third order depends strongly on the gap, and may not be converged.", "The electrons' response keeps r²SCAN's own gap, which is about 0.4 eV on its k-mesh, though a mesh can miss the band edges. The cell is clamped, as above its acoustic resonances, so the part that a piezoelectric strain adds is left out.", "r in pm/V, with its electrons' and its ions' parts in brackets, and x along a and z along c: r₅₁ = −26.6 (−5.14, −21.5), r₂₂ = −11.5 (−3.29, −8.21), r₁₃ = −7.33 (−4.15, −3.18), r₃₃ = −5.71 (+0.73, −6.44), and symmetry gives the rest.", "The largest coefficient for any polarisation of the light and direction of the field is 33.7 pm/V, for light polarised at θ = 51° from z and φ = −30° from x, and a field at θ = 79° from z and φ = −30° from x. The clamped permittivity along that field is 101.", "Of that coefficient, taken as positive, the electrons give +7.32 pm/V and the ions +26.4. The ions' largest parts come from the vibrations at 94 cm⁻¹ (+19.4 pm/V, with its kinetic energy 59% on Ge and 40% on Te) and 101 cm⁻¹ (+3.26 pm/V, with 60% on Te, 22% on Sn and 18% on Ge).", "The electrons' refractive index n at low frequency is 6.240 for light polarised across c and 5.608 along it. A field E changes the refractive index n by −n³rE/2.", "The product n³r reaches 7270 pm/V, for about the same light and field as r.", "The ratio of n³r to the clamped permittivity along the field reaches 85.9 pm/V, for light polarised at θ = 59° from z and φ = −30° from x, and a field at θ = 35° from z and φ = −30° from x. There n is 6.049, the clamped permittivity is 61.8, and r is 24.0 pm/V, of which the electrons give +6.31 pm/V and the ions +17.7. The ions' largest parts come from the vibrations at 94 cm⁻¹ (+10.9 pm/V, with its kinetic energy 59% on Ge and 40% on Te) and 147 cm⁻¹ (+2.42 pm/V, with 64% on Ge and 36% on Te).", "The remaining notes are on the crystal's structure and ground state.", "In r²SCAN+rVV10, a gap as narrow as this crystal's is often half the real one, or less."]}, "run_times": {"this_property": ["r²SCAN DFPT Raman tensors and χ⁽²⁾ with their ground state (16 atoms, 3×3×3 k-mesh, 9×9×9 k-mesh for the density and further k-points of its own for the field's response): 63 min on 16 vCPUs (AMD EPYC).", "r²SCAN+rVV10 finite-difference Γ-point phonons with their ground state (16 atoms, 108 k-points): 5.4 min on 16 vCPUs (AMD EPYC).", "r²SCAN DFPT permittivity and Born charges with their ground state (16 atoms, 108 k-points, 384-point k-mesh for the field's response in a reduced basis): 8.8 min on 16 vCPUs (AMD EPYC).", "r²SCAN DFPT permittivity and Born charges with their ground state (16 atoms, 7×7×7 k-mesh, further k-points of its own for the field's response): 6.8 min on 16 vCPUs (AMD EPYC).", "Together these used 22 vCPU-hours."]}}